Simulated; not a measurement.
{"formula": "K2ZnSb(SH)S3", "space_group": "P-1", "property": "point defect", "of": {"defect": "N on S's site", "site": ["S", "2i", 0.0062, 0.8049, 0.2948]}, "method": {"name": "HSE06 supercell at one k-point, with the atoms held where r²SCAN left them after a search in PBEsol, and corrected for its size", "program": "VASP 6.6.1, with our DFT code for the band gap and the permittivities, and pydefect 0.10.1 for the correction", "known_error": "Only two deep acceptors' levels were checked, which were 0.06 and 0.13 eV deeper than measured; it binds localised holes less deeply than our study in r²SCAN, by up to 2 eV in the widest gaps."}, "notes": ["The remaining notes are on the crystal's structure and ground state.", "The gap in r²SCAN is typically 20 to 30% too narrow, by our tests."], "caution": "Some of these results are doubtful; see the notes after them.", "values": {"host_band_gap_eV": 3.69, "stable_charges": null, "transition_levels": [{"charges": "+2/0", "above_valence_band_eV": null, "below_conduction_band_eV": null}, {"charges": "0/-1", "above_valence_band_eV": 1.34, "below_conduction_band_eV": 2.35}, {"charges": "-1/-3", "above_valence_band_eV": null, "below_conduction_band_eV": null}]}, "structure": {"cell": {"a": 7.101, "b": 7.383, "c": 8.703, "alpha": 78.2, "beta": 89.04, "gamma": 86.51}, "sites": [["K", "2i", 0.205, 0.154, 0.0563], ["K", "2i", 0.268, 0.8866, 0.5828], ["Zn", "2i", 0.2617, 0.6241, 0.2147], ["Sb", "2i", 0.2523, 0.395, 0.6188], ["H", "2i", 0.4009, 0.6319, 0.9069], ["S", "2i", 0.0062, 0.8049, 0.2948], ["S", "2i", 0.2192, 0.6129, 0.9501], ["S", "2i", 0.3041, 0.3216, 0.3589], ["S", "2i", 0.4956, 0.1804, 0.7573]], "relaxed_in": "r²SCAN", "starting_structure": "a calculated one from the Open Quantum Materials Database"}, "ground_state": {"method": "r²SCAN", "program": "our DFT code", "energy_above_hull_meV_per_atom": 0, "magnetic_order": "none"}, "notes_on_the_results": {"notes": ["Charges from +3 to −3 were calculated, in a supercell of 54 atoms whose images lie 10.6 Å apart. There, at one mean-value k-point, away from Γ, VASP relaxed 26 defect structures with PBEsol, and then, with r²SCAN, the best at each charge that the defect held. A relaxation stops, often at its first step in the second functional, once it is predicted to gain under 4 meV more in the first or 8 meV in the second, and that gain is counted. One that runs out of steps may have up to 50 meV left. The size correction (after Kumagai and Oba) uses a static permittivity of 6.4 to 9.7 by axis. Of three sites it is on the one that is lowest at a charge of −1, by 0.03 and 0.06 eV in PBEsol. Its other charges were started only there, and on another site its levels may differ. Of the four sites that S has, only three were calculated.", "VASP then ran HSE06 on eight of the defect's structures and on the perfect cell, with the atoms held. Those are the states that were stable in r²SCAN or might become so, and the hybrid hasn't tested any other charge. The valence-band top is the perfect cell's highest level, moved by r²SCAN's step from its k-point to the true top, and the gap of 3.7 eV is HSE06's by our DFT code. These values leave out spin–orbit coupling, which narrows the ground state's gap by 0.03 eV.", "The study in r²SCAN has these doubts. At a charge of −3, but for the move of the conduction-band bottom to HSE06's, electrons are bound hardly more deeply than in the perfect crystal, if at all, and may lie on the host. So that charge isn't counted. The charge −2 misses being stable by 0.23 eV. But its hole is taken to move with the valence-band top from r²SCAN to HSE06, which adds 0.36 eV, while those at −1 aren't, in much the same structure. So it may be stable, and its energy and levels aren't settled. Whether a charge more positive than −2 is stable isn't known, since that turns on an energy that this method can't give. Whether a charge more negative than −2 is stable isn't known, since that turns on an energy that this method can't give. The hybrid ran only on its structures, so a level beside a charge of −3 isn't settled here either.", "At a charge of +1 it was run only without spin, between two states that have spin. So a lower state there may have been missed, and the level that skips it isn't settled.", "As the Fermi level rises through the gap, the defect's charge seems to go from +2 to 0, then −1, then −3. (+2/0) isn't settled, and came out 0.93 eV above the valence-band top and 2.77 eV below the conduction-band bottom. It takes more than one electron at once, but there the charge +1 lies 0.04 eV higher, so near that a negative U isn't shown. (0/−1) lies 1.34 eV above the valence-band top and 2.35 eV below the conduction-band bottom. (−1/−3) isn't settled, and came out 3.25 eV above the valence-band top and 0.44 eV below the conduction-band bottom. It takes more than one electron at once (negative U), and there the charge −2 lies 0.35 eV higher.", "Counting from the valence-band top, the study from r²SCAN's energies, in the same gap, has (+2/0) at 0.79 eV; (0/−1) at 1.32 eV; (−1/−3) at 3.20 eV. Not all of that study's levels are settled.", "At a charge of −1, it has 1 Zn at 1.96 Å and 1 Sb at 1.97 Å, where S had 1 Zn at 2.37 Å and 1 Sb at 2.44 Å. At a charge of 0, with one unpaired electron and 61% of the atoms' spin on one N, it has 1 Sb at 1.95 Å and 1 Zn at 1.98 Å, where S had 1 Zn at 2.37 Å and 1 Sb at 2.44 Å, and lies 0.3 Å off the site. At a charge of −3, it has 1 Zn at 1.96 Å and 1 Sb at 1.97 Å, where S had 1 Zn at 2.37 Å and 1 Sb at 2.44 Å. At a charge of +2, with one unpaired electron and 65% of the atoms' spin on one N, it has 1 S at 1.61 Å and 1 Zn at 1.92 Å, where S had 1 Zn at 2.37 Å and 1 Sb at 2.44 Å (of which 1 Sb is now 4.95 Å away), and lies 2.2 Å off the site, and one S atom has moved 0.8 Å away from the defect's site.", "At a charge of +3, HSE06 leaves a force of 1.4 eV/Å, net of any in the perfect cell, on an atom of a localised state that misses being stable by 0.01 eV, so that state might gain up to some tenths of an eV by relaxing.", "At a charge of +2 it has moved so far that it is really an interstitial beside a vacancy. Only the nearest neighbours are listed, so longer bonds may be left out.", "HSE06 often makes so wide a gap too narrow, by a few tenths of an eV or, in the widest, by over 2 eV, so levels may lie further from one edge or both than is given, and one just inside the true gap may be missed."]}, "run_times": {"this_property": ["Our DFT code, r²SCAN single point (18 atoms, 24 k-points): 14 s on 4 vCPUs (AMD EPYC).", "Our DFT code, HSE06 single point with band energies (18 atoms, 18 k-points, bands at 5 k-points): 3.5 min on 16 vCPUs (AMD EPYC).", "Our DFT code, r²SCAN single point with band energies (18 atoms, 48 k-points, bands at 4 k-points): 6 s on 16 vCPUs (AMD EPYC).", "Our DFT code, r²SCAN DFPT Γ-point phonons, permittivity and Born charges with their ground state (18 atoms, 24 k-points, further k-points of its own for the field's response): 75 s on 16 vCPUs (AMD EPYC).", "pydefect, finite-size charge corrections, 63 runs: 2 to 4 s each on 4 vCPUs, summing to 2.5 min.", "Its runs, timed or not, include those on the perfect crystal, and the semilocal search for the defect's structures."]}}